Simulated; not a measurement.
{"series": "Knocking Hf, kicked with any ligands of its own, off bare amorphous HfO₂, along the normal, after a modification (added HBr)", "what_changes": "the coverage, and with it the site", "about": "These values are gathered from the members' own records, and the series may have further members that aren't given here. A pair of members is compared in the methods that have both. The methods disagree on it if two put it in opposite orders, each by more than any stated margin, and it's otherwise too close to tell if one is within that margin. Signs are counted likewise. A percentage is null where the mean size is within the margin. Agreement between methods doesn't show that they're right.", "quantities": [{"quantity": "the least kick that takes it off, in eV", "methods_and_checks": ["Molecular dynamics in r²SCAN in VASP, on few k-points, with each threshold found to within 3%. Where surfaces are compared, each has one site, chosen for its few bonds to the host, and beside a foreign atom if any is. It needn't be the easiest site. A group's atoms all get the same velocity, and the threshold for a recoil of just one of them could be quite different. A sample was searched again in other functionals. Three thresholds in r²SCAN were checked against electron-beam damage. A threshold's largest part is the energy to free an atom, which was checked by 24 elements' cohesive energies, without zero-point or spin–orbit terms. In r²SCAN those are a mean of 0.36 eV (6%) off, and the differences between elements 0.51 eV (25%), of which 94% have the right sign. The three thresholds meet the marks that were set beforehand, and those differences miss theirs, of 20%. Neither check has a surface of this sort, so it's unchecked."], "members": [{"member": "none: Hf from atom 83, with 5 bonds to O", "note": "HfO₂ leaves. After a weaker kick it comes back while moving fast sideways, and might then bounce off. Its own record lists doubts.", "r²SCAN": 19.0}, {"member": "1 in the cell, or 0.8 per nm²: HfBr from atom 92, with 5 bonds to O", "note": "HfBrO₂ leaves. Its own record lists doubts.", "r²SCAN": 25.0}, {"member": "3 in the cell, or 2.5 per nm²: Hf from atom 63, with 7 bonds to Br and O", "note": "HfBrO(OH) leaves. Its own record lists doubts.", "r²SCAN": 17.9}, {"member": "6 in the cell, or 5.0 per nm²: HfBr from atom 63, with 5 bonds to Br and O", "note": "HfBr(OH)₃ leaves. It probably has to squeeze past another atom. Its own record lists doubts.", "r²SCAN": 16.3}, {"member": "9 in the cell, or 7.5 per nm²: HfBr₃ from atom 63, with 3 bonds to Br and O", "note": "HfBr₃(OH) leaves. Its own record lists doubts.", "r²SCAN": 3.43}]}, {"quantity": "the frozen removal energy, in eV", "methods_and_checks": ["In VASP, on few k-points. The energy to take the kicked atoms far away with every atom frozen, theirs and the slab's, as single points on the r²SCAN structure. The slab and the free atoms are each neutral, and each the lowest that a few starting spins led to. The other methods start from r²SCAN's electronic states, and only rVV10 has long-range dispersion. Nothing relaxes, so it's more than a desorption energy. It can't be measured."], "members": [{"member": "none: Hf from atom 83, with 5 bonds to O", "note": "Its own record lists doubts.", "r²SCAN": 23.36, "r²SCAN+rVV10": 23.67, "PBEsol": 23.52, "RPBE": 21.24, "HSE06": 23.29}, {"member": "1 in the cell, or 0.8 per nm²: HfBr from atom 92, with 5 bonds to O", "note": "Its own record lists doubts.", "r²SCAN": 19.69, "r²SCAN+rVV10": 20.11, "PBEsol": 19.43, "RPBE": 17.36, "HSE06": 19.71}, {"member": "3 in the cell, or 2.5 per nm²: Hf from atom 63, with 7 bonds to Br and O", "note": "Its own record lists doubts.", "r²SCAN": 23.22, "r²SCAN+rVV10": 23.54, "PBEsol": 23.21, "RPBE": 20.84, "HSE06": 23.45}, {"member": "6 in the cell, or 5.0 per nm²: HfBr from atom 63, with 5 bonds to Br and O", "note": "Its own record lists doubts.", "r²SCAN": 18.84, "r²SCAN+rVV10": 19.23, "PBEsol": 18.68, "RPBE": 16.49, "HSE06": 18.95}, {"member": "9 in the cell, or 7.5 per nm²: HfBr₃ from atom 63, with 3 bonds to Br and O", "note": "Its own record lists doubts.", "r²SCAN": 6.9, "r²SCAN+rVV10": 7.32, "PBEsol": 6.84, "RPBE": 5.59, "HSE06": 6.89}], "agreement": {"margin": 0.1, "all methods": {"on_each_member's_sign": {"agree": 5, "disagree": 0}, "on_each_pair's_order": {"agree": 9, "disagree": 1}}, "r²SCAN+rVV10 against r²SCAN": {"on_each_member's_sign": {"agree": 5, "disagree": 0}, "on_each_pair's_order": {"agree": 10, "disagree": 0}, "mean_difference": 0.372, "mean_absolute_difference_as_percent_of_the_mean_size": 2.0, "mean_absolute_difference_in_changes_between_members_as_percent_of_their_mean_size": 0.9}, "PBEsol against r²SCAN": {"on_each_member's_sign": {"agree": 5, "disagree": 0}, "on_each_pair's_order": {"agree": 10, "disagree": 0}, "mean_difference": -0.066, "mean_absolute_difference_as_percent_of_the_mean_size": 0.7, "mean_absolute_difference_in_changes_between_members_as_percent_of_their_mean_size": 2.7}, "RPBE against r²SCAN": {"on_each_member's_sign": {"agree": 5, "disagree": 0}, "on_each_pair's_order": {"agree": 10, "disagree": 0}, "mean_difference": -2.1, "mean_absolute_difference_as_percent_of_the_mean_size": 11.4, "mean_absolute_difference_in_changes_between_members_as_percent_of_their_mean_size": 6.4}, "HSE06 against r²SCAN": {"on_each_member's_sign": {"agree": 5, "disagree": 0}, "on_each_pair's_order": {"agree": 9, "disagree": 1}, "mean_difference": 0.056, "mean_absolute_difference_as_percent_of_the_mean_size": 0.5, "mean_absolute_difference_in_changes_between_members_as_percent_of_their_mean_size": 1.9}}}]}